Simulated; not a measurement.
{"formula": "Li2Mg2MnFe(PO4)4", "space_group": "P1", "property": "altermagnetism and spin splitting", "method": {"name": "r²SCAN+U (U = 1.7 eV on Mn and 2.5 eV on Fe)", "program": "dft", "known_error": "Its classing of a given order agreed with a second analysis for all 137 antiferromagnets in our tests, so it is as sure as the calculated order and structure."}, "notes": ["In the calculated order, spins are opposed in all of the Fe–Fe pairs at 4.76 Å and in all of the Mn–Mn pairs at 4.76 Å. The real crystal's pattern can be another.", "The remaining notes are on the crystal's structure and ground state.", "In our tests on oxides, the gap in r²SCAN with a U missed measured ones by 0.5 eV on average, and was about as often too wide as too narrow.", "r²SCAN+U can choose the wrong magnetic order, or give one to a crystal that really has none."], "caution": "The crystal's structure or ground state is in some doubt; see the notes after the results.", "structure": {"cell": {"a": 4.764, "b": 5.889, "c": 9.967, "alpha": 90.14, "beta": 90.74, "gamma": 90.38}, "sites": [["Li", "1a", 0, 0, 0], ["Li", "1a", 0.4874, 0.4186, 0.4986], ["Mg", "1a", 0.0259, 0.2065, 0.2844], ["Mg", "1a", 0.4727, 0.2104, 0.782], ["Mn", "1a", 0.5526, 0.7095, 0.2234], ["Fe", "1a", 0.969, 0.7086, 0.7288], ["P", "1a", 0.0887, 0.7083, 0.4057], ["P", "1a", 0.4141, 0.7109, 0.9108], ["P", "1a", 0.572, 0.2112, 0.1009], ["P", "1a", 0.9183, 0.2088, 0.6017], ["O", "1a", 0.1581, 0.7116, 0.5564], ["O", "1a", 0.2226, 0.9071, 0.3306], ["O", "1a", 0.2323, 0.496, 0.3456], ["O", "1a", 0.2344, 0.2218, 0.6144], ["O", "1a", 0.2573, 0.198, 0.1129], ["O", "1a", 0.2581, 0.9175, 0.8459], ["O", "1a", 0.2726, 0.5133, 0.8329], ["O", "1a", 0.3368, 0.7085, 0.0605], ["O", "1a", 0.6747, 0.2111, 0.9574], ["O", "1a", 0.707, 0.4112, 0.1822], ["O", "1a", 0.727, 0.0058, 0.1712], ["O", "1a", 0.7306, 0.7227, 0.8936], ["O", "1a", 0.7657, 0.7002, 0.3864], ["O", "1a", 0.7712, 0.4179, 0.673], ["O", "1a", 0.7901, 0.0075, 0.6829], ["O", "1a", 0.8115, 0.2097, 0.4579]], "relaxed_in": "r²SCAN+U (U = 1.7 eV on Mn and 2.5 eV on Fe)", "starting_structure": "a calculated one from the Materials Project"}, "values": {"is_altermagnet": false, "largest_spin_moment_within_a_sphere_μB": 4.0}, "ground_state": {"method": "r²SCAN+U", "program": "dft", "energy_above_hull_meV_per_atom": 10, "magnetic_order": "antiferromagnetic"}, "notes_on_the_results": {"notes": ["It isn't an altermagnet, since a translation takes one spin's atoms to the other's, which makes the two spins' bands the same at every k-point. None of the orders that were searched is one.", "The remaining notes are on the crystal's structure and ground state.", "In rougher runs, whose k-points may differ, another magnetic order lies only 2.7 meV per Mn or Fe atom above the one that is given, and has a gap in r²SCAN+U that is about 0.5 eV narrower."]}}